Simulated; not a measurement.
{"what": "One Ar atom of 50 eV hits bare Cu(111), at 30° from the normal, as an ion from a plasma would", "aimed_at": "point 2 of an evenly scattered sequence, travelling at 36° from the x axis", "series": "Other records change one of the energy, the projectile, the angle, the aim and the surface.", "method": "Born–Oppenheimer dynamics on r²SCAN forces from plane-wave PAW DFT in VASP, at a cutoff of 400 eV, with the PAW files Cu and Ar_GW, the Γ point, Gaussian smearing of 0.2 eV and no dipole correction. Our script moved the atoms by velocity Verlet, with a varying time step. The slab was relaxed in r²SCAN, to forces of 0.03 eV/Å, and starts at rest, with no thermal or zero-point motion. The Ar arrives as a neutral atom with 50 eV far from the surface, and stands for an ion that has been neutralised on its way in. The atoms at the slab's back are on weak springs, with friction and a mass of at least 16 daltons, so that they take up the shock as a deep solid would. Atoms over 5.2 Å to the side of the first contact have a weaker friction, which takes up what would have spread sideways, unless the projectile has touched them or they're off their sites. Spin-polarised states are tried as atoms come loose, but only for H and for those with two or more unpaired electrons when free, and not always for fast ones, which can be taken out from 1 Å beyond a bond's length. If a trial's state is lower, and the atom or group that gains the moment is loose, that gets the difference back as motion, having been pulled back by too high a state. Otherwise the difference is lost. Whatever comes clear of the slab is taken out of the cell, and its energy is corrected for the rest of its way by calculating it and the slab apart. The run ends 60 fs after the last atom had 1 eV or was on its way out, or at a limit of time or steps. It goes on for up to 510 fs after the hardest collision while a halogen, or a projectile heavier than He, is driven in and most of the energy is potential, since it may then rebound. This one first stopped at 186 fs, and was continued in case a displaced atom had been slow only at its turning point. If a bond has changed, an atom other than H is over 2 Å from its place, or the slab has gained or lost an atom, it's then relaxed with its back held, which is a sudden quench.", "surface": "The slab was cut from the bulk crystal, with 5 atomic layers. The lowest 2 are held at the bulk's places. For this impact it was repeated sideways, to 2.58 times the area. The cell is Cu₁₅₅, over 170 Å², and 8.2 Å thick. Here only 31 atoms count as its back, and the rest are free.", "known_errors": "This is one trajectory, and no yield or mean. The first collision changes smoothly with the aim and the energy, but what leaves and what damage stays can change wholly with a shift of a few tenths of an Å, as a real surface's vibrations would bring. The surface is undamaged, where one under a plasma is soon disordered. The electrons stay in their ground state, so an ion's neutralisation energy and any heating of the electrons are left out. Along the part of its path that lies no more than 1 Å outside the slab, Lindhard and Scharff's formula puts the projectile's loss to them at 1.0 eV (2% of its energy), which is only a rough guide for so slow an atom. The usual cells' sizes and frictions were tested with the learned potential NEP89 and a ZBL repulsion, on 780 impacts of Ar at 25 to 75 eV on 13 surfaces, against cells of about 800 to 1,500 atoms, which for the amorphous ones were wider but no deeper. The projectile's fate was the same in 97%, and the energy that it kept differed by a mean 0.4% of the impact's. Where either cell lost an atom off its top, both lost as many in about 70%. The counts of broken bonds differed by 28% of their mean. In r²SCAN this method passed our check against measured scattering and trapping of noble gases on Pt and W, which doesn't test damage or sputtering. For Xe of 4 to 14 eV on Pt(111), the 89 of 96 trajectories that left at the measured angles lost a mean 47% of their energy, against 53% measured at 800 K (Rettner, Barker and Bethune, Phys. Rev. Lett. 67, 2183 (1991), read off a later replot). Their mean error was 11% of the loss, and 34% of its larger changes, of which 94% had the right sign. That met the mark that we had set beforehand. Of He atoms of 8, 15 and 25 eV on W(100), in a narrower cell of 64 atoms with the c(2×2) reconstruction, 0 of 32, 4 of 32, 9 of 32 weren't reflected, which a thin slab and a short run overstate, against 1%, 6%, 20% measured (van Gorkum and Kornelsen, Radiat. Eff. 52, 25 (1980)). That met the mark that we had set beforehand.", "depths": "Depths count down from the host's top, which is the highest atom of its own elements in the slab at rest, outside any loose molecule, and are negative above that. Bonds are judged by distance.", "first_atoms_near_the_line_of_flight_in_r²SCAN": [{"atom": "Cu", "depth_Å": 0.0, "off_the_line_by_Å": 0.53, "bonded_to": "9 Cu", "its_shortest_bond_Å": 2.51, "Bader_charge_e": -0.03}, {"atom": "Cu", "depth_Å": 0.0, "off_the_line_by_Å": 1.92, "bonded_to": "9 Cu", "its_shortest_bond_Å": 2.51, "Bader_charge_e": -0.03}, {"atom": "Cu", "depth_Å": 2.08, "off_the_line_by_Å": 0.36, "bonded_to": "12 Cu", "its_shortest_bond_Å": 2.52, "Bader_charge_e": 0.03}, {"atom": "Cu", "depth_Å": 4.15, "off_the_line_by_Å": 1.36, "bonded_to": "12 Cu", "its_shortest_bond_Å": 2.51, "Bader_charge_e": 0.0}], "outcome_in_r²SCAN": "The Ar is reflected, and keeps 8.15 eV (16.3% of its energy). Nothing else leaves within 538 fs. Once relaxed, atoms of the slab that have moved by over 1 Å: 4 Cu (the deepest began 2.1 Å beneath the host's top), of which 3 took a like atom's place. The furthest move is 3.56 Å. Bonds between its remaining atoms that are broken: 24 Cu–Cu. New ones: 18 Cu–Cu (2.51 to 2.59 Å).", "the_trajectory_in_r²SCAN": {"fs": 538, "steps": 146, "the_projectile's_greatest_depth_Å": -0.71, "its_closest_approaches_Å": {"Cu": 1.27}, "what_came_clear": [{"what": "Ar", "through": "the top", "clear_after_fs": 105, "kinetic_energy_far_away_eV": 8.15, "degrees_from_the_normal": 31, "turned_by_degrees": 130, "cost_of_the_rest_of_its_way_when_taken_out_eV": 0.02}], "greatest_kinetic_energy_of_one_of_the_slab's_atoms_eV": {"Cu": {"in_the_trajectory": 31.68, "from_a_head-on_collision_of_two_free_atoms": 47.4}}, "where_the_energy_is_at_the_end_eV": {"the_motion_of_all_that_left": 8.15, "the_motion_of_all_that_stayed": 5.04, "potential_energy": 7.12, "taken_up_by_friction": 29.95, "lost_by_the_total's_error": -0.28}, "some_steps": {"columns": ["fs", "the projectile's depth, Å", "its kinetic energy, eV", "its nearest atom, Å", "the slab's kinetic energy, eV", "the potential energy, eV"], "rows": [[0.8, -3.9, 50.02, "Cu 3.98", 0.0, -0.03], [5.0, -3.33, 49.97, "Cu 3.45", 0.0, -0.02], [9.2, -2.77, 49.81, "Cu 2.98", 0.0, 0.11], [13.4, -2.21, 49.22, "Cu 2.58", 0.0, 0.67], [17.6, -1.65, 47.27, "Cu 2.05", 0.02, 2.59], [22.1, -1.1, 35.36, "Cu 1.46", 0.64, 13.77], [25.3, -0.82, 11.87, "Cu 1.27", 9.91, 28.42], [30.3, -0.71, 8.31, "Cu 1.72", 31.65, 9.88], [52.9, -1.3, 6.97, "Cu 2.01", 26.48, 16.59], [74.1, -2.38, 8.05, "Cu 2.96", 23.84, 18.02], [84.5, -2.94, 8.15, "Cu 3.50", 21.81, 18.72], [105.2, -4.06, 8.17, "Cu 4.39", 14.77, 21.6], [149.7, null, null, null, 10.11, 20.14], [526.4, null, null, null, 5.09, 7.32]]}}, "the_hardest_collision": {"about": "The step with the greatest force on the projectile, before anything had left. Its potential energy counts from the slab at rest and the projectile far away, and is a single point in each method on r²SCAN's structures. ", "fs": 25.3, "depth_Å": -0.82, "nearest_atom": "Cu", "distance_Å": 1.27, "r²SCAN_force_eV_per_Å": 110.0, "the_projectile's_kinetic_energy_eV": 11.87, "potential_energy_eV": {"r²SCAN": 28.42, "r²SCAN+rVV10": 28.2, "PBEsol": 27.48, "RPBE": 29.64}, "the_methods'_spread": "2.16 eV, which is 4% of the impact's energy"}, "afterwards": {"about": "The slab was relaxed in r²SCAN to forces of 0.07 eV/Å, which can leave a few tenths of an eV of strain. The lasting energy is that of this slab, and of each atom or group that was taken out, relaxed and at rest, over the untouched slab's and the free projectile's. The other methods' are single points on r²SCAN's structures. One k-point couples the damage to its periodic images, so each method's value includes +0.23 eV, by which a shifted 2×2 mesh changes r²SCAN's on the same structures. Each atom's places are those of its periodic image that began nearest the first contact, which needn't be the one that was pushed.", "lasting_energy_eV (negative is downhill)": {"r²SCAN": 1.83, "r²SCAN+rVV10": 1.92, "PBEsol": 1.95, "RPBE": 1.32}, "methods_on_its_sign": "they agree", "starting_places_with_no_like_atom_within_1_Å": "1 Cu", "the_furthest_moves_of_over_1_Å": ["Cu from 0.75 1.18 0.00 to 2.20 3.69 -2.06", "Cu from 2.20 3.70 -2.08 to 4.39 4.95 -2.07", "Cu from 4.38 4.95 -2.08 to 5.09 6.16 0.00", "Cu from -7.97 1.18 0.00 to -7.36 2.39 1.86"]}, "starting_structure": {"about": "36 atoms at and beneath the first contact, relaxed in r²SCAN. All places are in Cartesian Å, with x and y from the aim, and z from the host's top. The line of flight crosses x = y = 0 at z = 2.00.", "cell": [[13.081, 5.035, 0.0], [-10.901, 8.811, 0.0], [0.0, 0.0, 22.2]], "atoms": ["Cu -1.43 -0.08 0.00", "Cu 0.75 -1.35 0.00", "Cu 0.75 1.18 0.00", "Cu -1.44 -2.60 0.00", "Cu -1.44 2.43 0.00", "Cu 2.93 -0.08 0.00", "Cu -3.61 -1.34 0.00", "Cu -3.61 1.17 0.00", "Cu 0.75 -3.86 0.00", "Cu 2.93 -2.60 0.00", "Cu 0.75 3.70 0.00", "Cu 2.93 2.43 0.00", "Cu -3.61 -3.86 0.00", "Cu -1.43 -5.11 0.00", "Cu -3.61 3.70 0.00", "Cu 0.02 -0.08 -2.08", "Cu -2.16 -1.34 -2.08", "Cu -2.16 1.18 -2.08", "Cu 0.03 -2.60 -2.08", "Cu 0.02 2.43 -2.08", "Cu 2.21 -1.34 -2.08", "Cu 2.20 1.18 -2.08", "Cu -4.33 -0.08 -2.08", "Cu -2.16 -3.86 -2.08", "Cu -2.16 3.70 -2.08", "Cu 2.20 -3.87 -2.08", "Cu 2.20 3.70 -2.08", "Cu 4.38 -0.08 -2.08", "Cu -4.34 -2.60 -2.08", "Cu -4.34 2.43 -2.08", "Cu -0.71 -1.34 -4.15", "Cu -0.70 1.18 -4.16", "Cu 1.48 -0.08 -4.16", "Cu -2.89 -0.08 -4.16", "Cu 1.47 -2.60 -4.16", "Cu 1.48 2.44 -4.15"]}, "run_times": ["r²SCAN relaxation in VASP (155 atoms): 2,697 s on 32 vCPUs (Intel Xeon).", "single points of a free atom or molecule in VASP, in several spin states (r²SCAN) (1 atoms): 32 s on 16 vCPUs (AMD EPYC).", "a leg of a r²SCAN trajectory in VASP, 3 runs (156 atoms): 6,969 to 12,280 s each on 32 vCPUs (AMD EPYC, Intel Xeon).", "r²SCAN relaxation in VASP, after an impact, 2 runs (155 atoms): 5,086 to 8,846 s each on 32 vCPUs (AMD EPYC, Intel Xeon).", "single points in VASP (r²SCAN, r²SCAN+rVV10, PBEsol, RPBE), 3 runs (155 to 156 atoms): 1,348 to 3,530 s each on 32 vCPUs (AMD EPYC).", "single points of a free atom or molecule in VASP, in several spin states (r²SCAN, r²SCAN+rVV10, PBEsol, RPBE) (1 atoms): 54 s on 16 vCPUs (AMD EPYC).", "single point in VASP (r²SCAN), 2 runs (155 atoms): 2,110 to 2,319 s each on 32 vCPUs (AMD EPYC).", "r²SCAN single point in VASP, with Bader's charges by critic2 (155 atoms): 992 s on 32 vCPUs (Intel Xeon)."]}